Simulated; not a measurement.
{"formula": "LaPd4CuSn2", "space_group": "R-3m", "property": "Mössbauer parameters", "of": {"nucleus": "119Sn"}, "method": {"name": "r²SCAN", "program": "dft", "known_error": "In our tests its isomer shifts missed 27 measured ones by 0.12 mm/s on average, and its splittings were typically a quarter off, and too large for tin(II)."}, "notes": ["The parameters are for atoms at rest. Velocities are for the γ ray of 23.87 keV. The splitting has the sign of eQVzz, for the excited level's tabulated quadrupole moment Q of −132 mb (Stone, IAEA, INDC(NDS)-0833, 2021).", "The isomer shift is against CaSnO₃ or SnO₂, from the density at the nucleus by a straight line that is fitted to the measured shifts of 27 sites. How well it ranks similar crystals hasn't been tested.", "Spin–orbit coupling is left out, which can move the gradients at and beside Sn. In our tests it moved some heavy elements' by next to nothing, and Bi's in Bi₂Se₃ by over half."], "structure": {"cell": {"a": 4.452, "c": 26.698}, "sites": [["La", "3a", 0, 0, 0], ["Pd", "6c", 0, 0, 0.1353], ["Pd", "6c", 0, 0, 0.4035], ["Cu", "3b", 0, 0, 0.5], ["Sn", "6c", 0, 0, 0.2372]], "relaxed_in": "r²SCAN", "starting_structure": "a calculated one from the Alexandria database"}, "values": {"sites": {"Sn": {"isomer_shift_mm_per_s": 1.6, "quadrupole_splitting_mm_per_s": -0.47, "Vzz_1e21_V_per_m2": 5.65, "asymmetry": 0, "Vzz_axis": "along c (towards a neighbouring Pd)"}}}, "ground_state": {"method": "r²SCAN", "program": "dft", "energy_above_hull_meV_per_atom": 63, "magnetic_order": "none"}, "notes_on_the_results": {"notes": ["By Löwdin's projections, Sn's valence shell holds 1.37 s and 2.89 p electrons, of which the p orbital along the axis of Vzz holds 0.94 electrons, and the two across it 0.97 each on average. These counts move charge from anions to cations, so they compare only between sites with like neighbours, and to about 0.03 electron. In our tests an imbalance of under 0.2 electron followed the gradient poorly. In a few test crystals an s electron was worth about +3.6 mm/s of shift, and a p electron −0.4."]}, "run_times": {"this_property": ["r²SCAN single point with electric field gradients, 2 runs (8 atoms): 12 s (1,372 k-points) and 18 s (2,700 k-points) on 16 vCPUs (AMD EPYC).", "r²SCAN single point (8 atoms, 722 k-points): 27 s on 4 vCPUs (AMD EPYC).", "Together these used 9.8 vCPU-minutes."]}}